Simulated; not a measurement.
{"formula": "W3O8", "space_group": "Cmmm", "property": "plasma frequency and Fermi velocity", "method": {"name": "r²SCAN+U (U = 3 eV on W)", "program": "The DFT code and BoltzTraP2 26.3.1", "known_error": "In our tests on 28 metals, its plasma frequencies missed the measured ones by 13% in the median and were mostly too high, most of all in the magnets Fe and FeSn, at 1.7 and 2.6 times the measured."}, "notes": ["BoltzTraP2 interpolated the bands from 273 irreducible k-points. The sums over the Fermi surface are at 300 K, without spin–orbit coupling. The plasma frequency is Drude's, unscreened. All electrons are taken to have one mean free path λ, which isn't calculated. Correlations that make electrons heavier are left out.", "These figures depend on the U, and this method can leave a real Mott insulator metallic.", "These are the figures of the magnetic order that is given, and can change much with that order.", "The remaining notes are on the crystal's structure and ground state.", "The magnetic orders were compared without spin–orbit coupling, which is strong on W, and can change which is lowest.", "r²SCAN+U can choose the wrong magnetic order, or give one to a crystal that really has none.", "A U can give moments to a compound with one d electron that really has none, as it does the metal SrVO₃, and VO₂, whose ions really pair."], "caution": "Some of these results are doubtful; see the notes after them.", "values": {"plasma_frequency_eV": 3.12, "rms_fermi_velocity_1e5_m_per_s": 7.83, "resistivity_times_mean_free_path_1e-16_ohm_m2": 40.8, "lowest_plasma_frequency_eV": 1.11, "highest_plasma_frequency_eV": 5.15, "resistivity_times_mean_free_path_along_best_axis_1e-16_ohm_m2": 15.4, "resistivity_times_mean_free_path_along_worst_axis_1e-16_ohm_m2": 259, "spin_polarisation_of_current_percent": 100}, "structure": {"cell": {"a": 6.367, "b": 10.494, "c": 3.788}, "sites": [["W", "2a", 0, 0, 0], ["W", "4i", 0, 0.3156, 0], ["O", "2b", 0.5, 0, 0], ["O", "2d", 0, 0, 0.5], ["O", "4j", 0, 0.3102, 0.5], ["O", "8p", 0.1855, 0.1516, 0]], "relaxed_in": "r²SCAN+U (U = 3 eV on W)", "starting_structure": "a calculated one from the Materials Project"}, "ground_state": {"method": "r²SCAN+U", "program": "dft", "energy_above_hull_meV_per_atom": 14, "magnetic_order": "ferromagnetic"}, "notes_on_the_results": {"notes": ["The plasma frequency is 5.15 eV along c, 1.18 along b and 1.11 along a, with a root mean square of 3.12.", "The resistivity times λ is 15.4 × 10⁻¹⁶ Ω m² along c, 210 along b and 259 along a, with a harmonic mean of 40.8.", "The mean plasma frequency is 3.12 eV for the majority spin and 0.13 eV for the minority spin, which add in squares. In these sums the two spins have 0.07 and 0.00 states per eV and atom. With one relaxation time, the current's spin polarisation is 100%, in favour of the majority spin.", "Its free electrons move almost only along one direction. Such a metal often opens a gap by a Peierls distortion, which needs a larger cell or less symmetry than the relaxation allows.", "The remaining notes are on the crystal's structure and ground state.", "The crystal comes out as a metal with its U, which suits insulators: a U favours moments, and an order of charges or orbitals that would open a gap can be missed.", "A U works against bonds between atoms of Mo or W, and favours moments in their place: in our tests with r²SCAN, it removed the pairs of MoO₂'s measured structure, and took the real La₂Mo₂O₇ from 9 to 67 meV per atom above the hull. Here such atoms have moments and lie near enough to bond, so those moments, the structure and any gap may be false, and the crystal may seem more stable than it is."]}, "run_times": {"this_property": ["r²SCAN+U single point with band energies, 3 runs (11 atoms, 704 k-points, spin-polarised): from 14 s (bands at 112 k-points) to 25 s (bands at 320 k-points) on 16 vCPUs (AMD EPYC), summing to 55 s.", "BoltzTraP2, band interpolation and Boltzmann transport, 2 runs (11 atoms): 5 s (6 bands, 112 irreducible k-points) and 6 s (7 bands, 273 irreducible k-points) on 4 vCPUs (AMD EPYC).", "Together these used 15 vCPU-minutes."]}}